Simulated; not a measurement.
{"formula": "BaSrPd", "space_group": "C2/m", "property": "optical response and colour of a metal", "method": {"name": "r²SCAN+rVV10", "program": "dft", "known_error": "In our tests on 21 metals, its reflectance near 633 nm missed the measured one by 4 percentage points in the median, but by 19 to 28 in copper, TiN and AuAl₂, and in an earlier test by 38 in VN."}, "notes": ["The spectrum is that of independent particles, without local fields or spin–orbit coupling. The free electrons' damping isn't calculated, but taken as 0.1 eV. The transitions between bands are smeared by 0.1 eV, and their lifetimes, which would smooth peaks and dips, are left out.", "A reflectance is a flat surface's at normal incidence, and the colour is that of its mirror reflection in daylight. They and ε are means over polarisations. The film is free-standing and has that mean ε, and the sunlight is AM1.5G. The sphere is far smaller than the wavelength, and a value for a range is a mean over photon energy.", "Local fields would change ε most for light polarised perpendicular to its layers.", "The lowest plasmon is taken as the first energy at which ε₁ rises through zero with an ε₂ under 2, or under 5 if that zero is sharp. The strongest peak of energy loss can lie far higher."], "structure": {"cell": {"a": 16.576, "b": 4.446, "c": 7.737, "beta": 118.17}, "sites": [["Ba", "4i", 0.1296, 0, 0.2979], ["Sr", "4i", 0.3614, 0, 0.1968], ["Pd", "4i", 0.2507, 0, 0.7509]], "relaxed_in": "r²SCAN+rVV10", "starting_structure": "a calculated one from the Alexandria database"}, "values": {"unscreened_plasma_energy_of_free_electrons_eV": 2.22, "least_unscreened_plasma_energy_over_polarisations_eV": 2.11, "polarisation_of_plasmon_and_onset": "none, as they are those of the mean ε", "lowest_plasmon_eV": 5.99, "interband_onset_eV": null, "reflectance_percent": {"450 nm": 38, "550 nm": 42, "633 nm": 48, "650 nm": 50}, "permittivity_at_633_nm": {"ε1": -2.8, "ε2": 8.2}, "interband_ε2": {"0.5 eV": 44, "0.75 eV": 27, "1 eV": 20, "1.25 eV": 16, "1.5 eV": 15, "2 eV": 8.0, "3 eV": 5.9, "5 eV": 3.0}, "plasmonic_quality_−ε1/ε2_at_633_nm": 0.33, "colour_CIELAB": {"L*": 72, "a*": 1, "b*": 5, "C*": 5}, "sunlight_absorbed_by_an_opaque_piece_percent": 49, "daylight_through_a_10_nm_film_percent": 48, "width_of_hyperbolic_range_eV": 0.0, "absorption_of_a_small_sphere_in_water_um2_per_um3": {"400 to 700 nm": 34, "700 to 1350 nm": 9.4}, "mean_interband_ε2_from_800_to_2500_nm": 22}, "ground_state": {"method": "r²SCAN+rVV10", "program": "dft", "energy_above_hull_meV_per_atom": 36, "magnetic_order": "none"}, "notes_on_the_results": {"notes": ["The free electrons' plasma energy is 2.22 eV (2.3 nearly perpendicular to the bc plane, 2.2 at 4° from c and 2.1 along b). With the transitions between bands, the lowest plasmon lies at 5.99 eV, where the mean ε₁ rises through zero and ε₂, with the free electrons' part, is 1.2.", "Up to 8 eV, the mean ε₂ of the transitions between bands has a local peak of 2.0 at 7.2 eV. It is already over 1 at 0.3 eV, the lowest energy that is looked at, so no onset is given. A clear window, in which it stays under 1 just above the plasmon, is looked for only where the plasmon lies under 5 eV.", "At 633 nm, depending on the polarisation, the reflectance runs from 47 to 49%, a contrast of 3 points by the unrounded values.", "The absorption of a small sphere of it in water has no strong, clear peak between 0.5 and 5 eV, but rises to 98 μm² per μm³ by 5 eV. The sphere's plasmon needs ε₁ near −3.5 and a small ε₂.", "From 2.71 eV to 3.21 eV, ε₁ is negative for one polarisation and positive for another, and that is the widest of several such stretches. But to count as hyperbolic it has to be larger in size than ε₂ in both, and no such range is 0.05 eV wide. Within that stretch it comes nearest at 2.85 eV, where ε is −1.8 + 5.5i along b and 1.7 + 5.0i at 41° from a."]}, "run_times": {"this_property": ["r²SCAN+rVV10 single point with independent-particle optics (6 atoms, 240 k-points, 60-point k-mesh for the optics, 135 bands, k·p interpolation between the k-points): 1.7 min on 4 vCPUs (Intel Xeon)."]}}